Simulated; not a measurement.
{"series": "X–H + HF → X–F + H₂ (X is the site's own atom), at the dangling bond that H102 leaves in a stack of HfO₂/SiO₂ on Si(001), and in stacks of the same bonding, by the channel's share of Ge", "what_changes": "the channel's share of Ge", "about": "These values are gathered from the members' own records, and the series may have further members that aren't given here. A pair of members is compared in the methods that have both. The methods disagree on it if two put it in opposite orders, each by more than any stated margin, and it's otherwise too close to tell if one is within that margin. Signs are counted likewise. A percentage is null where the mean size is within the margin. Agreement between methods doesn't show that they're right.", "quantities": [{"quantity": "the barrier from the start, in eV", "methods_and_checks": ["Plane-wave PAW DFT, with waves that fade out about a cutoff of 510 eV and end at 561, the one k-point (¼, ¼, ¼) and 0.01 eV of Gaussian smearing. A learned potential proposed each route, and r²SCAN and HSE06 each relaxed its ends and its elastic band, unless a member's note says otherwise. The other hybrids are single points on HSE06's path, and the other functionals on r²SCAN's. Each member has its own lowest route, so the partner atoms can differ, as well as what the series changes. A route has a start and an end. Each is this route's own local minimum, with the reactants or the products side by side, and their lowest form can lie well under it. A site alone was relaxed once from the clean stack's structure, with no search for lower forms. Against 10 measured activation energies of H₂'s reaction with dangling bonds and of the H's loss, with zero-point terms, HSE06 was 0.35 eV off on average (16% of their size). That missed our marks, but beat predicting no change between like cases. The others' mean misses were: HISS 0.36 eV (17%), r²SCAN 0.39 eV (18%). At the Si and Ge of a channel, its barriers counted from H₂ in the gas were on average 0.33 eV too low (21%), and its energies to free an H atom 0.48 eV too high (18%). Some of the measured barriers count from H₂ dissolved in the oxide, which could move that first error by 0.1 eV (6%) either way. Those are all in Si, SiGe, SiC or SiO₂, and no other material's, passivant's or step's energy was checked."], "members": [{"member": "0%: a dangling bond on Si, backed by two Si and one O, with Si", "HSE06": 0.79, "HISS": 0.85, "r²SCAN": 0.76, "r²SCAN+rVV10": 0.77, "RPBE": 0.57}, {"member": "25%: a dangling bond on Si, backed by one Ge, one O and one Si, with Si₀.₇₅Ge₀.₂₅", "note": "In HSE06 the path passes a well of at least 0.46 eV, so it is more than one step, and only one of its tops was climbed.", "HSE06": 0.78, "HISS": 0.85, "r²SCAN": 0.75, "r²SCAN+rVV10": 0.76, "RPBE": 0.56}], "agreement": {"margin": 0.05, "all methods": {"on_each_member's_sign": {"agree": 2, "disagree": 0}, "on_each_pair's_order": {"agree": 0, "disagree": 0, "too_close_to_tell": 1}}, "HISS against HSE06": {"on_each_member's_sign": {"agree": 2, "disagree": 0}, "on_each_pair's_order": {"agree": 0, "disagree": 0, "too_close_to_tell": 1}, "mean_difference": 0.065, "mean_absolute_difference_as_percent_of_the_mean_size": 8.3, "mean_absolute_difference_in_changes_between_members_as_percent_of_their_mean_size": null}, "r²SCAN against HSE06": {"on_each_member's_sign": {"agree": 2, "disagree": 0}, "on_each_pair's_order": {"agree": 0, "disagree": 0, "too_close_to_tell": 1}, "mean_difference": -0.03, "mean_absolute_difference_as_percent_of_the_mean_size": 3.8, "mean_absolute_difference_in_changes_between_members_as_percent_of_their_mean_size": null}, "r²SCAN+rVV10 against HSE06": {"on_each_member's_sign": {"agree": 2, "disagree": 0}, "on_each_pair's_order": {"agree": 0, "disagree": 0, "too_close_to_tell": 1}, "mean_difference": -0.02, "mean_absolute_difference_as_percent_of_the_mean_size": 2.5, "mean_absolute_difference_in_changes_between_members_as_percent_of_their_mean_size": null}, "RPBE against HSE06": {"on_each_member's_sign": {"agree": 2, "disagree": 0}, "on_each_pair's_order": {"agree": 0, "disagree": 0, "too_close_to_tell": 1}, "mean_difference": -0.22, "mean_absolute_difference_as_percent_of_the_mean_size": 28.0, "mean_absolute_difference_in_changes_between_members_as_percent_of_their_mean_size": null}}}, {"quantity": "the reverse barrier, in eV", "methods_and_checks": ["Plane-wave PAW DFT, with waves that fade out about a cutoff of 510 eV and end at 561, the one k-point (¼, ¼, ¼) and 0.01 eV of Gaussian smearing. A learned potential proposed each route, and r²SCAN and HSE06 each relaxed its ends and its elastic band, unless a member's note says otherwise. The other hybrids are single points on HSE06's path, and the other functionals on r²SCAN's. Each member has its own lowest route, so the partner atoms can differ, as well as what the series changes. A route has a start and an end. Each is this route's own local minimum, with the reactants or the products side by side, and their lowest form can lie well under it. A site alone was relaxed once from the clean stack's structure, with no search for lower forms. Against 10 measured activation energies of H₂'s reaction with dangling bonds and of the H's loss, with zero-point terms, HSE06 was 0.35 eV off on average (16% of their size). That missed our marks, but beat predicting no change between like cases. The others' mean misses were: HISS 0.36 eV (17%), r²SCAN 0.39 eV (18%). At the Si and Ge of a channel, its barriers counted from H₂ in the gas were on average 0.33 eV too low (21%), and its energies to free an H atom 0.48 eV too high (18%). Some of the measured barriers count from H₂ dissolved in the oxide, which could move that first error by 0.1 eV (6%) either way. Those are all in Si, SiGe, SiC or SiO₂, and no other material's, passivant's or step's energy was checked."], "members": [{"member": "0%: a dangling bond on Si, backed by two Si and one O, with Si", "HSE06": 2.67, "HISS": 2.79, "r²SCAN": 2.7, "r²SCAN+rVV10": 2.7, "RPBE": 2.61}, {"member": "25%: a dangling bond on Si, backed by one Ge, one O and one Si, with Si₀.₇₅Ge₀.₂₅", "note": "In HSE06 the path passes a well of at least 0.46 eV, so it is more than one step, and only one of its tops was climbed.", "HSE06": 2.32, "HISS": 2.44, "r²SCAN": 2.36, "r²SCAN+rVV10": 2.36, "RPBE": 2.29}], "agreement": {"margin": 0.05, "all methods": {"on_each_member's_sign": {"agree": 2, "disagree": 0}, "on_each_pair's_order": {"agree": 1, "disagree": 0}}, "HISS against HSE06": {"on_each_member's_sign": {"agree": 2, "disagree": 0}, "on_each_pair's_order": {"agree": 1, "disagree": 0}, "mean_difference": 0.12, "mean_absolute_difference_as_percent_of_the_mean_size": 4.8, "mean_absolute_difference_in_changes_between_members_as_percent_of_their_mean_size": 0.0}, "r²SCAN against HSE06": {"on_each_member's_sign": {"agree": 2, "disagree": 0}, "on_each_pair's_order": {"agree": 1, "disagree": 0}, "mean_difference": 0.035, "mean_absolute_difference_as_percent_of_the_mean_size": 1.4, "mean_absolute_difference_in_changes_between_members_as_percent_of_their_mean_size": 2.9}, "r²SCAN+rVV10 against HSE06": {"on_each_member's_sign": {"agree": 2, "disagree": 0}, "on_each_pair's_order": {"agree": 1, "disagree": 0}, "mean_difference": 0.035, "mean_absolute_difference_as_percent_of_the_mean_size": 1.4, "mean_absolute_difference_in_changes_between_members_as_percent_of_their_mean_size": 2.9}, "RPBE against HSE06": {"on_each_member's_sign": {"agree": 2, "disagree": 0}, "on_each_pair's_order": {"agree": 1, "disagree": 0}, "mean_difference": -0.045, "mean_absolute_difference_as_percent_of_the_mean_size": 1.8, "mean_absolute_difference_in_changes_between_members_as_percent_of_their_mean_size": 8.6}}}, {"quantity": "the reaction energy, in eV", "methods_and_checks": ["Plane-wave PAW DFT, with waves that fade out about a cutoff of 510 eV and end at 561, the one k-point (¼, ¼, ¼) and 0.01 eV of Gaussian smearing. A learned potential proposed each route, and r²SCAN and HSE06 each relaxed its ends and its elastic band, unless a member's note says otherwise. The other hybrids are single points on HSE06's path, and the other functionals on r²SCAN's. Each member has its own lowest route, so the partner atoms can differ, as well as what the series changes. A route has a start and an end. Each is this route's own local minimum, with the reactants or the products side by side, and their lowest form can lie well under it. A site alone was relaxed once from the clean stack's structure, with no search for lower forms. Against 10 measured activation energies of H₂'s reaction with dangling bonds and of the H's loss, with zero-point terms, HSE06 was 0.35 eV off on average (16% of their size). That missed our marks, but beat predicting no change between like cases. The others' mean misses were: HISS 0.36 eV (17%), r²SCAN 0.39 eV (18%). At the Si and Ge of a channel, its barriers counted from H₂ in the gas were on average 0.33 eV too low (21%), and its energies to free an H atom 0.48 eV too high (18%). Some of the measured barriers count from H₂ dissolved in the oxide, which could move that first error by 0.1 eV (6%) either way. Those are all in Si, SiGe, SiC or SiO₂, and no other material's, passivant's or step's energy was checked."], "members": [{"member": "0%: a dangling bond on Si, backed by two Si and one O, with Si", "HSE06": -1.88, "HISS": -1.94, "r²SCAN": -1.95, "r²SCAN+rVV10": -1.93, "RPBE": -2.04}, {"member": "25%: a dangling bond on Si, backed by one Ge, one O and one Si, with Si₀.₇₅Ge₀.₂₅", "note": "In HSE06 the path passes a well of at least 0.46 eV, so it is more than one step, and only one of its tops was climbed.", "HSE06": -1.55, "HISS": -1.59, "r²SCAN": -1.62, "r²SCAN+rVV10": -1.61, "RPBE": -1.73}], "agreement": {"margin": 0.05, "all methods": {"on_each_member's_sign": {"agree": 2, "disagree": 0}, "on_each_pair's_order": {"agree": 1, "disagree": 0}}, "HISS against HSE06": {"on_each_member's_sign": {"agree": 2, "disagree": 0}, "on_each_pair's_order": {"agree": 1, "disagree": 0}, "mean_difference": -0.05, "mean_absolute_difference_as_percent_of_the_mean_size": 2.9, "mean_absolute_difference_in_changes_between_members_as_percent_of_their_mean_size": 6.1}, "r²SCAN against HSE06": {"on_each_member's_sign": {"agree": 2, "disagree": 0}, "on_each_pair's_order": {"agree": 1, "disagree": 0}, "mean_difference": -0.07, "mean_absolute_difference_as_percent_of_the_mean_size": 4.1, "mean_absolute_difference_in_changes_between_members_as_percent_of_their_mean_size": 0.0}, "r²SCAN+rVV10 against HSE06": {"on_each_member's_sign": {"agree": 2, "disagree": 0}, "on_each_pair's_order": {"agree": 1, "disagree": 0}, "mean_difference": -0.055, "mean_absolute_difference_as_percent_of_the_mean_size": 3.2, "mean_absolute_difference_in_changes_between_members_as_percent_of_their_mean_size": 3.0}, "RPBE against HSE06": {"on_each_member's_sign": {"agree": 2, "disagree": 0}, "on_each_pair's_order": {"agree": 1, "disagree": 0}, "mean_difference": -0.17, "mean_absolute_difference_as_percent_of_the_mean_size": 9.9, "mean_absolute_difference_in_changes_between_members_as_percent_of_their_mean_size": 6.1}}}, {"quantity": "the top's height over the separated reactants, with the site neutral, any molecule in the gas and any carrier at the band edge of the material that each member names, in eV", "methods_and_checks": ["Plane-wave PAW DFT, with waves that fade out about a cutoff of 510 eV and end at 561, the one k-point (¼, ¼, ¼) and 0.01 eV of Gaussian smearing. A learned potential proposed each route, and r²SCAN and HSE06 each relaxed its ends and its elastic band, unless a member's note says otherwise. The other hybrids are single points on HSE06's path, and the other functionals on r²SCAN's. Each member has its own lowest route, so the partner atoms can differ, as well as what the series changes. A route has a start and an end. Each is this route's own local minimum, with the reactants or the products side by side, and their lowest form can lie well under it. A site alone was relaxed once from the clean stack's structure, with no search for lower forms. Against 10 measured activation energies of H₂'s reaction with dangling bonds and of the H's loss, with zero-point terms, HSE06 was 0.35 eV off on average (16% of their size). That missed our marks, but beat predicting no change between like cases. The others' mean misses were: HISS 0.36 eV (17%), r²SCAN 0.39 eV (18%). At the Si and Ge of a channel, its barriers counted from H₂ in the gas were on average 0.33 eV too low (21%), and its energies to free an H atom 0.48 eV too high (18%). Some of the measured barriers count from H₂ dissolved in the oxide, which could move that first error by 0.1 eV (6%) either way. Those are all in Si, SiGe, SiC or SiO₂, and no other material's, passivant's or step's energy was checked."], "members": [{"member": "0%: a dangling bond on Si, backed by two Si and one O, with Si", "HSE06": 1.43, "HISS": 1.48, "r²SCAN": 1.19, "r²SCAN+rVV10": 1.04, "RPBE": 1.64}, {"member": "25%: a dangling bond on Si, backed by one Ge, one O and one Si, with Si₀.₇₅Ge₀.₂₅", "note": "In HSE06 the path passes a well of at least 0.46 eV, so it is more than one step, and only one of its tops was climbed.", "HSE06": 1.44, "HISS": 1.49, "r²SCAN": 1.2, "r²SCAN+rVV10": 1.05, "RPBE": 1.66}], "agreement": {"margin": 0.05, "all methods": {"on_each_member's_sign": {"agree": 2, "disagree": 0}, "on_each_pair's_order": {"agree": 0, "disagree": 0, "too_close_to_tell": 1}}, "HISS against HSE06": {"on_each_member's_sign": {"agree": 2, "disagree": 0}, "on_each_pair's_order": {"agree": 0, "disagree": 0, "too_close_to_tell": 1}, "mean_difference": 0.05, "mean_absolute_difference_as_percent_of_the_mean_size": 3.5, "mean_absolute_difference_in_changes_between_members_as_percent_of_their_mean_size": null}, "r²SCAN against HSE06": {"on_each_member's_sign": {"agree": 2, "disagree": 0}, "on_each_pair's_order": {"agree": 0, "disagree": 0, "too_close_to_tell": 1}, "mean_difference": -0.24, "mean_absolute_difference_as_percent_of_the_mean_size": 16.7, "mean_absolute_difference_in_changes_between_members_as_percent_of_their_mean_size": null}, "r²SCAN+rVV10 against HSE06": {"on_each_member's_sign": {"agree": 2, "disagree": 0}, "on_each_pair's_order": {"agree": 0, "disagree": 0, "too_close_to_tell": 1}, "mean_difference": -0.39, "mean_absolute_difference_as_percent_of_the_mean_size": 27.2, "mean_absolute_difference_in_changes_between_members_as_percent_of_their_mean_size": null}, "RPBE against HSE06": {"on_each_member's_sign": {"agree": 2, "disagree": 0}, "on_each_pair's_order": {"agree": 0, "disagree": 0, "too_close_to_tell": 1}, "mean_difference": 0.215, "mean_absolute_difference_as_percent_of_the_mean_size": 15.0, "mean_absolute_difference_in_changes_between_members_as_percent_of_their_mean_size": null}}}, {"quantity": "the reaction energy between the separated reactants and products, in eV", "methods_and_checks": ["Plane-wave PAW DFT, with waves that fade out about a cutoff of 510 eV and end at 561, the one k-point (¼, ¼, ¼) and 0.01 eV of Gaussian smearing. A learned potential proposed each route, and r²SCAN and HSE06 each relaxed its ends and its elastic band, unless a member's note says otherwise. The other hybrids are single points on HSE06's path, and the other functionals on r²SCAN's. Each member has its own lowest route, so the partner atoms can differ, as well as what the series changes. A route has a start and an end. Each is this route's own local minimum, with the reactants or the products side by side, and their lowest form can lie well under it. A site alone was relaxed once from the clean stack's structure, with no search for lower forms. Against 10 measured activation energies of H₂'s reaction with dangling bonds and of the H's loss, with zero-point terms, HSE06 was 0.35 eV off on average (16% of their size). That missed our marks, but beat predicting no change between like cases. The others' mean misses were: HISS 0.36 eV (17%), r²SCAN 0.39 eV (18%). At the Si and Ge of a channel, its barriers counted from H₂ in the gas were on average 0.33 eV too low (21%), and its energies to free an H atom 0.48 eV too high (18%). Some of the measured barriers count from H₂ dissolved in the oxide, which could move that first error by 0.1 eV (6%) either way. Those are all in Si, SiGe, SiC or SiO₂, and no other material's, passivant's or step's energy was checked."], "members": [{"member": "0%: a dangling bond on Si, backed by two Si and one O, with Si", "HSE06": -1.03, "HISS": -1.07, "r²SCAN": -1.25, "r²SCAN+rVV10": -1.3, "RPBE": -0.97}, {"member": "25%: a dangling bond on Si, backed by one Ge, one O and one Si, with Si₀.₇₅Ge₀.₂₅", "note": "In HSE06 the path passes a well of at least 0.46 eV, so it is more than one step, and only one of its tops was climbed.", "HSE06": -1.03, "HISS": -1.07, "r²SCAN": -1.25, "r²SCAN+rVV10": -1.31, "RPBE": -0.97}], "agreement": {"margin": 0.05, "all methods": {"on_each_member's_sign": {"agree": 2, "disagree": 0}, "on_each_pair's_order": {"agree": 0, "disagree": 0, "too_close_to_tell": 1}}, "HISS against HSE06": {"on_each_member's_sign": {"agree": 2, "disagree": 0}, "on_each_pair's_order": {"agree": 0, "disagree": 0, "too_close_to_tell": 1}, "mean_difference": -0.04, "mean_absolute_difference_as_percent_of_the_mean_size": 3.9, "mean_absolute_difference_in_changes_between_members_as_percent_of_their_mean_size": null}, "r²SCAN against HSE06": {"on_each_member's_sign": {"agree": 2, "disagree": 0}, "on_each_pair's_order": {"agree": 0, "disagree": 0, "too_close_to_tell": 1}, "mean_difference": -0.22, "mean_absolute_difference_as_percent_of_the_mean_size": 21.4, "mean_absolute_difference_in_changes_between_members_as_percent_of_their_mean_size": null}, "r²SCAN+rVV10 against HSE06": {"on_each_member's_sign": {"agree": 2, "disagree": 0}, "on_each_pair's_order": {"agree": 0, "disagree": 0, "too_close_to_tell": 1}, "mean_difference": -0.275, "mean_absolute_difference_as_percent_of_the_mean_size": 26.7, "mean_absolute_difference_in_changes_between_members_as_percent_of_their_mean_size": null}, "RPBE against HSE06": {"on_each_member's_sign": {"agree": 2, "disagree": 0}, "on_each_pair's_order": {"agree": 0, "disagree": 0, "too_close_to_tell": 1}, "mean_difference": 0.06, "mean_absolute_difference_as_percent_of_the_mean_size": 5.8, "mean_absolute_difference_in_changes_between_members_as_percent_of_their_mean_size": null}}}]}